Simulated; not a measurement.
{"formula": "La2YGa", "space_group": "Cmcm", "property": "relaxed structure and formation energy", "method": {"name": "r²SCAN", "program": "dft", "known_error": "On alloys and other crystals with few anions or none in our tests, it missed measured formation enthalpies by 0.05 eV per atom and volumes by 1.5% on average. Its competing phases and elements may have used any of our builds. Put on one zero, their energies agreed within 0.13 meV per atom in nine of ten, but about one magnetic run in fifty ended in another state."}, "notes": ["The hull is built from a list of measured and predicted phases of these elements, in the same method. Most of those were relaxed by a learned potential and then loosely by DFT, which in a few left the potential's cell as it was.", "In our tests the cohesive energies of 22 transition metals missed by 0.4 eV per atom on average, and a compound carries its elements' errors in proportion.", "The states at the Fermi level are averaged over about 0.1 eV.", "The formation energy is relative to double hcp La, hcp Y (ferromagnetic in r²SCAN, unlike the real metal; the moments lower that metal by about 40 meV per Y atom) and α-Ga.", "Our list of phases has no other structure of this formula, so none was compared.", "r²SCAN can give a metal moments that are too large, or that the real one lacks, and can choose the wrong order."], "caution": "Some of these results are doubtful; see the notes after them.", "values": {"formation_energy_eV_per_atom": -0.322, "energy_above_hull_meV_per_atom": 77, "cohesive_energy_eV_per_atom": 4.03, "band_gap_eV": 0.0, "states_at_fermi_level_per_eV_per_atom": 0.93, "unenhanced_sommerfeld_coefficient_mJ_per_K2_per_mol_of_atoms": 2.19, "density_g_per_cm3": 5.63, "volume_Å3_per_atom": 32.17, "magnetic_order": "ferromagnetic", "kind_of_order_is_decided_in_this_method": false, "net_moment_μB_per_formula_unit": 0.58, "dimensions_of_bonding": 3, "is_polar": false, "nearest_neighbours_Å": {"Y–Ga": 2.97, "La–Ga": 3.17}, "neighbours": {"La": "3 Ga (2 at 3.17 and 1 at 3.25 Å), 4 La (1 at 3.55, 2 at 3.68 and 1 at 3.75 Å) and 5 Y (2 at 3.80, 2 at 3.87 and 1 at 3.98 Å)", "Y": "2 Ga at 2.97 Å (92° apart) and 10 La (4 at 3.80, 4 at 3.87 and 2 at 3.98 Å)", "Ga": "2 Y at 2.97 Å and 6 La (4 at 3.17 and 2 at 3.25 Å)"}, "energy_above_that_mixture_meV_per_atom": 77}, "structure": {"cell": {"a": 4.291, "b": 12.515, "c": 9.583}, "sites": [["La", "8f", 0, 0.1414, 0.0649], ["Y", "4c", 0, 0.4265, 0.25], ["Ga", "4c", 0, 0.7623, 0.25]], "relaxed_in": "r²SCAN", "before_relaxation": {"source": "a calculated one from the Alexandria database", "space_group": "Cmcm", "cell": {"a": 4.21, "b": 12.375, "c": 9.647}, "sites": [["La", "8f", 0, 0.1398, 0.0601], ["Y", "4c", 0, 0.4332, 0.25], ["Ga", "4c", 0, 0.7617, 0.25]]}}, "notes_on_the_results": {"notes": ["DFT reaches this structure both by itself and after a learned potential has taken the relaxation's first steps. No distortion of lower symmetry was looked for, except any that an order of spins or orbitals brings, so the crystal may be unstable against one.", "A rougher run with slight opposed spins ended close enough in energy to parallel spins that those may not be the lowest, so the kind of order isn't decided."]}, "run_times": {"relaxation_and_ground_state": ["The learned potential PET-MAD, first guess at the structure, which DFT may not use (8 atoms): 13 s on 4 vCPUs (Intel Xeon).", "r²SCAN single point, 8 runs (8 atoms): from 11 s (160 k-points, light settings) to 2.5 min (160 k-points, spin-polarised, light settings) on 4 vCPUs, summing to 7.7 min.", "r²SCAN single point, 4 runs (spin-polarised): from 13 s (8 atoms, 160 k-points, light settings) to 54 s (16 atoms, 96 k-points, light settings) on 16 vCPUs (AMD EPYC), summing to 2.0 min.", "r²SCAN relaxation, 3 runs (8 atoms): from 10 s (162 k-points, 5 steps) to 35 s (162 k-points, spin-polarised, 8 steps) on 16 vCPUs, summing to 69 s.", "r²SCAN single point with band energies (8 atoms, 400 k-points, bands at 160 k-points, spin-polarised): 32 s on 16 vCPUs (AMD EPYC).", "Together these used 91 vCPU-minutes."]}}